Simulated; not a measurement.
{"formula": "LiNiAsO4", "space_group": "Pnma", "property": "lattice thermal conductivity", "of": {"temperature_K": 300}, "method": {"name": "the phonons' Boltzmann equation with three-phonon, four-phonon and isotope scattering but none by spins, and wave-like tunnelling between branches, on forces from r²SCAN+U", "program": "The DFT code, phono3py 4.13 and FourPhonon 1.3, with our own scripts for the force constants", "known_error": "In our test of r²SCAN near 300 K on 7 crystals with such strongly damped phonons, it was typically a factor of 1.4 from the measured value, and mostly too low. None of those was a metal or a magnet, or held hydrogen."}, "notes": ["The crystal is taken as perfectly ordered, and any mixing of its elements on one kind of site, as in a solid solution, would usually lower the conductivity, and greatly if their masses differ widely.", "The conductivity is a mean over directions, for the perfect lattice as it is at 0 K, whether or not that survives to this temperature.", "The force constants were fitted to the forces in 50 randomly displaced supercells, with Born charges found by perturbation theory with PBEsol+U, on the crystal as relaxed in that, with a U of 6.2 eV on Ni.", "The forces are those of the antiferromagnetic state that was calculated, at 0 K. Heat that the spins carry is left out, and so is their scattering of phonons. That scattering would lower the lattice's part, above all where the spins are disordered. In our test at 300 K, MnF₂, MnO and MnTe, and NiO and Fe₂O₃ with a U, came out at 0.7 to 1.4 times their measured conductivities, but Cr₂O₃ at 3.4 times.", "The strongest bonds set the cubic forces' share, which says little of a loosely held atom.", "The carriers' medians are weighted by the heat that each mode carries, and that of the free path needn't be the product of the other two. These medians follow whichever modes still carry the heat, so more scattering can raise them.", "Branches are counted from the lowest at each wavevector.", "The phonons' mesh has 189 wavevectors, and a listed mode's share of the heat is that of all its equivalent wavevectors together. The modes nearest Γ also stand for the longer waves that the mesh misses, so their shares, and those of the lowest frequencies, depend on the mesh.", "Tunnelling between branches is in the conductivity, and is left out of the shares of the heat and of the medians.", "An element's sites are numbered in the order in which the structure lists them.", "The heat capacity and the diffusivity too are the vibrations' alone.", "Wavevectors q are in the reciprocal axes of the conventional cell.", "The remaining notes are on the crystal's structure and ground state.", "In our tests on oxides of divalent Mn or Ni, the gap in r²SCAN with a U was mostly too narrow, by up to 1.8 eV.", "r²SCAN+U can choose the wrong magnetic order, or give one to a crystal that really has none."], "caution": "Some of these results are doubtful; see the notes after them.", "values": {"conductivity_W_per_m_K": 4.6, "conductivity_by_axis_W_per_m_K": {"a": 3.7, "b": 5.5, "c": 4.7}, "isotopically_pure_conductivity_W_per_m_K": 4.7, "conductivity_in_100_nm_grains_W_per_m_K": 3.4, "conductivity_by_axis_within_one_100_nm_grain_W_per_m_K": {"a": 2.8, "b": 4.0, "c": 3.5}, "frequency_below_which_heat_is_carried_in_100_nm_grains_cm-1": {"50%": 84, "90%": 154}, "percent_of_heat_by_the_lowest_three_branches_in_100_nm_grains": 66, "lattice_thermal_diffusivity_mm2_per_s": 1.6, "isochoric_heat_capacity_MJ_per_m3_K": 2.89, "heat_carriers": {"median_free_path_nm": 27, "median_speed_km_per_s": 3.4, "median_lifetime_ps": 7.2, "percent_of_heat_capacity_that_carries_half_the_heat": 0.76}, "frequency_below_which_heat_is_carried_cm-1": {"50%": 67, "90%": 136}, "percent_of_heat_by_frequency_cm-1": {"0 to 40": 14, "40 to 60": 29, "60 to 80": 16, "80 to 100": 17, "100 to 120": 10, "120 to 140": 5, "140 to 160": 3, "160 to 180": 1, "180 to 200": 1, "over 200": 4}, "percent_of_heat_by_branch": {"1": 20, "2": 39, "3": 15, "4": 6, "5": 7, "6": 2, "7 to 84": 12}, "modes_that_carry_the_most_heat": [{"branch": 2, "at": "q = (0, 1/7, 1/9)", "equivalent_wavevectors": 4, "frequency_cm-1": 44, "speed_km_per_s": 3.9, "lifetime_ps": 39, "percent_of_heat": 5.9}, {"branch": 2, "at": "q = (1/3, 1/7, 1/9)", "equivalent_wavevectors": 8, "frequency_cm-1": 59, "speed_km_per_s": 3.7, "lifetime_ps": 16, "percent_of_heat": 4.5}, {"branch": 2, "at": "q = (1/3, 0, 1/9)", "equivalent_wavevectors": 4, "frequency_cm-1": 50, "speed_km_per_s": 3.6, "lifetime_ps": 25, "percent_of_heat": 4.2}, {"branch": 2, "at": "q = (0, 1/7, 0)", "equivalent_wavevectors": 2, "frequency_cm-1": 30, "speed_km_per_s": 3.6, "lifetime_ps": 52, "percent_of_heat": 4.0}, {"branch": 3, "at": "q = (0, 1/7, 0)", "equivalent_wavevectors": 2, "frequency_cm-1": 49, "speed_km_per_s": 5.9, "lifetime_ps": 16, "percent_of_heat": 3.2}, {"branch": 3, "at": "q = (0, 0, 1/9)", "equivalent_wavevectors": 2, "frequency_cm-1": 52, "speed_km_per_s": 6.6, "lifetime_ps": 13, "percent_of_heat": 3.0}, {"branch": 2, "at": "q = (1/3, 0, 0)", "equivalent_wavevectors": 2, "frequency_cm-1": 39, "speed_km_per_s": 3.4, "lifetime_ps": 26, "percent_of_heat": 2.7}, {"branch": 1, "at": "q = (1/3, 1/7, 1/9)", "equivalent_wavevectors": 8, "frequency_cm-1": 52, "speed_km_per_s": 3.3, "lifetime_ps": 9.7, "percent_of_heat": 2.2}], "heat_capacity_weighted_anharmonic_linewidth_percent_of_frequency": 4.5, "cubic_forces_at_classical_thermal_displacements_percent_of_harmonic": 15, "four_phonon_percent_of_heat_carrying_phonons_scattering": 8, "tunnelling_percent_of_conductivity": 10}, "structure": {"cell": {"a": 10.294, "b": 5.909, "c": 4.861}, "sites": [["Li", "4a", 0, 0, 0], ["Ni", "4c", 0.2283, 0.25, 0.4926], ["As", "4c", 0.4065, 0.25, 0.9336], ["O", "4c", 0.0574, 0.25, 0.7058], ["O", "4c", 0.4043, 0.25, 0.2781], ["O", "8d", 0.1691, 0.5284, 0.273]], "relaxed_in": "r²SCAN+U (U = 2.4 eV on Ni)", "starting_structure": "a calculated one from the Materials Project"}, "ground_state": {"method": "r²SCAN+U", "program": "dft", "energy_above_hull_meV_per_atom": 5, "magnetic_order": "antiferromagnetic"}, "notes_on_the_results": {"notes": ["The conductivity would be 9% higher without four-phonon scattering, and unchanged in the relaxation-time approximation.", "Our own correction for the longest sound waves, which phono3py's mesh samples poorly, gives 15% of the conductivity.", "The grains' walls are taken to scatter every phonon. The conductivity in grains includes 0.47 W/(m K) of tunnelling, which was calculated again with the walls' scattering added to the modes' widths. The values by axis within one grain include tunnelling.", "Tunnelling isn't calculated again for the mean values without four-phonon scattering and with one isotope of each element, but is held at 0.47 W/(m K).", "By the fitted force constants, the lowest optical mode at Γ is 95 cm⁻¹, moving the atoms mostly along b, with 43% of its kinetic energy on As, 28% on O (15% on O3), 15% on Li and 13% on Ni; and the lowest mode of the waves that double the cell, at q = (1/2, 0, 0), is 56 cm⁻¹, moving the atoms mostly along c, with 36% of its kinetic energy on As, 31% on O (17% on O3) and 31% on Ni. A mode can be low because its atoms are heavy, so these shares needn't show which atom is held most loosely.", "At 300 K its phonons are strongly damped. Heat then also shifts their frequencies, which is left out, and can change the value by a third or more.", "A separate calculation of its harmonic spectrum, by frozen waves, found no imaginary mode at its own wavevectors."]}, "run_times": {"this_property": ["Drawing of randomly displaced supercells: 2 s on 4 vCPUs (Intel Xeon).", "r²SCAN+U single point, 54 runs (spin-polarised): from 19 s (112 atoms, 2 k-points) to 81 s (112 atoms, 2×2×2 k-mesh) on 16 vCPUs (AMD EPYC), summing to 35 min.", "PBEsol+U single point (28 atoms, 36 k-points, spin-polarised): 29 s on 4 vCPUs (AMD EPYC).", "PBEsol+U single point (28 atoms, 144 k-points, spin-polarised): 26 s on 16 vCPUs (AMD EPYC).", "PBEsol+U relaxation (28 atoms, 36 k-points, spin-polarised, 5 steps): 18 s on 16 vCPUs (AMD EPYC).", "PBEsol+U single point with band energies, 2 runs (28 atoms, 144 k-points, spin-polarised): 25 s (bands at 11 k-points) and 45 s (bands at 73 k-points) on 16 vCPUs (AMD EPYC).", "PBEsol+U DFPT permittivity and Born charges with their ground state (28 atoms, 36 k-points, further k-points of its own for the field's response, spin-polarised): 90 s on 16 vCPUs (AMD EPYC).", "phono3py and FourPhonon, phonon Boltzmann transport with three-phonon scattering and randomly sampled four-phonon processes, after a fit of force constants to given forces (28 atoms, 189 three-phonon q-points): 6.0 min on 16 vCPUs (AMD EPYC).", "Together these used 12 vCPU-hours."]}}